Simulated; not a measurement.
{"formula": "Mn2Mo3O8", "space_group": "P6_3mc", "property": "relaxed structure and ground state", "method": {"name": "AM05", "program": "VASP 6.6.1", "in_general": "The crystal is relaxed with density functional theory in VASP, a plane-wave PAW code, using AM05, a GGA functional, with spin. DFT starts from a learned potential's guess (PET-MAD or PET-OMat) where that lies near the starting structure, and from the starting structure too where the guess goes far. A few collinear magnetic orders are tried wherever a moment survives, and the relaxation keeps the starting symmetry unless such an order lowers it. All this is at 0 K, for perfectly ordered crystals, without zero-point energy, spin–orbit coupling, a Hubbard U or long-range dispersion forces. VASP gives the energies, forces and stresses, and our own optimiser moves the atoms and the cell, with the stress corrected for the finite cutoff."}, "structure": {"cell": {"a": 5.758, "c": 10.129}, "sites": [["Mn", "2b", "1/3", "2/3", 0], ["Mn", "2b", "1/3", "2/3", 0.4342], ["Mo", "6c", 0.1457, 0.8543, 0.7008], ["O", "2a", 0, 0, 0.0626], ["O", "2b", "1/3", "2/3", 0.803], ["O", "6c", 0.1646, 0.8354, 0.3179], ["O", "6c", 0.4886, 0.5114, 0.5883]], "relaxed_in": "AM05", "starting_structure": "a measured one from the Crystallography Open Database", "before_relaxation": {"space_group": "P6_3mc", "cell": {"a": 5.8, "c": 10.242}, "sites": [["Mn", "2b", "1/3", "2/3", 0], ["Mn", "2b", "1/3", "2/3", 0.4382], ["Mo", "6c", 0.1459, 0.8541, 0.702], ["O", "2a", 0, 0, 0.0642], ["O", "2b", "1/3", "2/3", 0.8036], ["O", "6c", 0.1646, 0.8354, 0.3166], ["O", "6c", 0.4874, 0.5126, 0.5918]]}}, "values": {"volume_Å3_per_atom": 11.19, "density_g_per_cm3": 6.0, "band_gap_eV": 0.54, "least_direct_gap_eV": 0.7, "magnetic_order": "ferrimagnetic", "net_spin_moment_μB_per_formula_unit": 0.0, "largest_atomic_spin_moment_μB": 3.86}, "measured": ["Measured at an unlisted temperature: a = 5.800 Å and c = 10.242 Å (Abe et al., Journal of Solid State Chemistry, 2009; COD 1563739). The relaxed volume is 2.5% smaller. In the measured cell, the relaxed fractional coordinates put every atom within 0.03 Å of its measured place."], "notes_on_the_results": {"notes": ["Relaxed Mn₂Mo₃O₈: space group P6_3mc, 26 atoms in the primitive cell, 11.19 Å³ per atom, 6.00 g/cm³", "Neighbours: Mn1 has 4 O (3 at 1.99 and 1 at 2.00 Å) [MnO₄ tetrahedron, angles 101 to 117°]. Mn2 has 6 O (3 at 2.05 and 3 at 2.20 Å) [MnO₆ octahedron, angles 75 to 97°]. Mo has 6 O at 1.96 to 2.14 Å and 2 Mo at 2.52 Å [MoO₆ octahedron, angles 79 to 101°]. O1 has 3 Mo at 2.02 Å. O2 has 1 Mn at 2.00 Å and 3 Mo at 2.14 Å. O3 has 2 Mo at 1.96 Å and 1 Mn at 2.05 Å. O4 has 2 Mn at 1.99 and 2.20 Å and 2 Mo at 2.07 Å. The shortest Mn–Mo distance is 3.29 Å and Mn–Mn 3.39 Å.", "DFT ends in this structure both from the starting structure and from a learned potential's guess.", "Elemental O couldn't be calculated in AM05, so there is no formation energy.", "Magnetism: ferrimagnetic, with no net moment. Spins are opposed in all of the Mn1–Mn2 pairs at 3.39 Å and in all at 4.40 Å. The moments within atomic spheres, whose radii are about 0.4 of each atom's shortest bond and so grow with it, are Mn1 3.74, Mn2 −3.86, O2 0.03 μB.", "This is the lowest state found from 11 collinear starts. On the structure relaxed from parallel spins, rougher runs with fewer k-points give the states these energies in meV per Mn, by the share of Mn1–Mn2 pairs that are opposed: this order (all at 3.40 Å and all at 4.39 Å), −40; all at 3.40 Å and none at 4.39 Å, −37; 2/3 at 3.40 Å and none at 4.39 Å, −34; 2/3 at 3.40 Å and all at 4.39 Å, −34; parallel, 0. With each relaxed and with the full k-points, this state lies 43 meV per Mn below parallel spins. The list leaves out further states, from −25 up.", "Band gap (AM05): 0.54 eV, from the top of the valence bands at M in the spin of the negative moments to the bottom of the conduction bands at M in the other. The least direct gap within one spin is 0.70 eV, at M."]}, "run_times": {"this_calculation": ["VASP, AM05 single point, 18 runs (spin-polarised): from 86 s (26 atoms, 48 k-points, light settings) to 23 min (26 atoms, 18 k-points, light settings) on 32 vCPUs, summing to 1.8 h.", "The learned potential PET-OMat, finite-difference Hessian to precondition DFT's relaxation, 5 runs (26 atoms): 10 to 13 s each on 4 vCPUs, summing to 57 s.", "VASP, AM05 relaxation, 5 runs (26 atoms, spin-polarised): from 5.1 min (48 k-points, 5 steps) to 69 min (75 k-points, 19 steps) on 32 vCPUs, summing to 1.7 h.", "VASP, AM05 single point with band energies (26 atoms, 81 k-points, bands at 70 k-points, spin-polarised): 19 min on 32 vCPUs (AMD EPYC).", "Together these used 121 vCPU-hours."]}}